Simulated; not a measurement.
{"formula": "SrPd5Ge2", "space_group": "Immm", "property": "relaxed structure and formation energy", "method": {"name": "r²SCAN", "program": "dft", "known_error": "On alloys and other crystals with few anions or none in our tests, it missed measured formation enthalpies by 0.05 eV per atom and volumes by 1.5% on average. Its competing phases and elements may have used any of our builds. Put on one zero, their energies agreed within 0.13 meV per atom in nine of ten, but about one magnetic run in fifty ended in another state."}, "notes": ["A learned potential took the relaxation's first steps, and DFT finished it. No distortion of lower symmetry was looked for, except any that an order of spins or orbitals brings, so the crystal may be unstable against one.", "The hull is built from a list of measured and predicted phases of these elements, in the same method. Most of those were relaxed by a learned potential and then loosely by DFT, which in a few left the potential's cell as it was.", "In our tests the cohesive energies of 22 transition metals missed by 0.4 eV per atom on average, and a compound carries its elements' errors in proportion.", "The states at the Fermi level are averaged over about 0.1 eV.", "A label such as Pd1 counts that element's sites, in the structure's order.", "The formation energy is relative to fcc Sr (ferromagnetic in r²SCAN, unlike the real metal; the moments lower that metal by about 8 meV per Sr atom), fcc Pd (ferromagnetic in r²SCAN, unlike the real metal; the moments lower that metal by about 10 meV per Pd atom) and diamond Ge.", "Our list of phases has no other structure of this formula, so none was compared."], "values": {"formation_energy_eV_per_atom": -0.626, "energy_above_hull_meV_per_atom": 4, "cohesive_energy_eV_per_atom": 4.38, "band_gap_eV": 0.0, "states_at_fermi_level_per_eV_per_atom": 0.41, "unenhanced_sommerfeld_coefficient_mJ_per_K2_per_mol_of_atoms": 0.97, "density_g_per_cm3": 8.87, "volume_Å3_per_atom": 17.89, "magnetic_order": "none", "dimensions_of_bonding": 3, "is_polar": false, "nearest_neighbours_Å": {"Pd–Ge": 2.43, "Sr–Ge": 3.26}, "neighbours": {"Sr": "4 Ge at 3.26 Å, 14 Pd (8 at 3.33, 2 at 3.59 and 4 at 3.76 Å) and 2 Sr at 3.98 Å", "Pd1": "2 Ge at 2.43 Å (180° apart), 8 Pd at 2.86 Å and 2 Sr at 3.59 Å", "Pd2": "3 Ge (1 at 2.45 and 2 at 2.59 Å), 6 Pd at 2.77 to 3.02 Å and 2 Sr at 3.33 Å", "Ge": "7 Pd (1 at 2.43, 2 at 2.45 and 4 at 2.59 Å) and 2 Sr at 3.26 Å"}, "shortest_distances_of_other_pairs_Å": {"Ge–Ge": 3.98}, "lowest_mixture_of_other_formulas": [{"formula": "SrPd3Ge", "space_group": "I4_1md", "share_of_atoms": 0.625, "formation_energy_eV_per_atom": -0.696, "structure_is_by_analogy": true}, {"formula": "Pd2Ge", "space_group": "P-62m", "share_of_atoms": 0.375, "formation_energy_eV_per_atom": -0.522, "structure_is_from": "the Materials Project"}], "energy_above_that_mixture_meV_per_atom": 4}, "structure": {"cell": {"a": 3.985, "b": 7.176, "c": 10.012}, "sites": [["Sr", "2a", 0, 0, 0], ["Pd", "2d", 0.5, 0, 0.5], ["Pd", "8l", 0, 0.1927, 0.3489], ["Ge", "4j", 0.5, 0, 0.2574]], "relaxed_in": "r²SCAN", "before_relaxation": {"source": "a calculated one from the Alexandria database", "space_group": "Immm", "cell": {"a": 4.003, "b": 7.218, "c": 10.151}, "sites": [["Sr", "2a", 0, 0, 0], ["Pd", "2d", 0.5, 0, 0.5], ["Pd", "8l", 0, 0.1937, 0.3498], ["Ge", "4j", 0.5, 0, 0.2578]]}}, "notes_on_the_results": {"notes": ["The relaxed crystal is itself among the listed phases, one from Alexandria.", "No lower state came from starting with parallel spins."]}, "run_times": {"relaxation_and_ground_state": ["The learned potential PET-MAD, first guess at the structure, which DFT may not use (8 atoms): 15 s on 4 vCPUs (Intel Xeon).", "r²SCAN single point, 5 runs (8 atoms): from 6 s (72 k-points, spin-polarised) to 16 s (640 k-points) on 4 vCPUs, summing to 56 s.", "r²SCAN relaxation (8 atoms, 288 k-points, 5 steps): 11 s on 16 vCPUs (AMD EPYC).", "r²SCAN single point with band energies (8 atoms, 320 k-points, bands at 286 k-points): 15 s on 16 vCPUs (AMD EPYC).", "Together these used 12 vCPU-minutes."]}}